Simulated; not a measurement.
{"formula": "Fr2LiRh3F12", "space_group": "R-3m", "property": "refractive index and optical absorption", "method": {"name": "r²SCAN by independent particles, moved to HSE06's gap, without excitons, local fields, phonons or spin–orbit coupling", "program": "dft"}, "notes": ["If this gap lies between the filled and the empty d levels of Rh, excitations within that shell can absorb light far below it.", "The onsets share the error of HSE06's gap. In our tests on 13 compounds of Ru, Rh or Os without moments, to which it gave under 2.3 eV, HSE06's gap was always wider than the measured one, by 0.35 eV on average.", "The remaining notes are on the crystal's structure and ground state.", "Nearly all the compounds of Fr from which the hull is built are copies of like elements' compounds, so a missing competing phase is likelier than usual.", "In our tests on compounds of Rh, Ir, Pd, Pt or Au with oxygen or a halogen, the gap in r²SCAN was typically 30 to 50% narrower than HSE06's, which may itself be too wide."], "caution": "Some of these results are doubtful; see the notes after them.", "structure": {"cell": {"a": 7.295, "c": 18.404}, "sites": [["Fr", "6c", 0, 0, 0.3665], ["Li", "3a", 0, 0, 0], ["Rh", "9d", 0.5, 0, 0.5], ["F", "18h", 0.1323, 0.8677, 0.9373], ["F", "18h", 0.1348, 0.8652, 0.1913]], "relaxed_in": "r²SCAN", "starting_structure": "a guess, made by putting other elements into another crystal's structure, with its cell estimated from like compounds, by learned potentials and a fit to DFT's volumes"}, "values": {"refractive_index_at_long_wavelengths": 1.73, "electronic_permittivity": 3.0, "refractive_index_at_589_nm": 1.78, "refractive_index_at_589_nm_by_polarisation": {"across c": 1.81, "along c": 1.72}, "birefringence_at_long_wavelengths": 0.053, "birefringence_at_589_nm": 0.089, "abbe_number": 18, "onset_of_direct_absorption_at_1_per_μm_eV": 3.47, "onset_above_band_gap_eV": 0.07, "onset_of_direct_absorption_at_10_per_μm_eV": 3.7, "direct_absorption_at_589_nm_per_μm": 0, "efficiency_of_an_ideal_solar_cell_0.5_μm_thick_by_direct_absorption_percent": 1.4}, "ground_state": {"method": "r²SCAN", "program": "dft", "energy_above_hull_meV_per_atom": 0, "magnetic_order": "none"}, "notes_on_the_results": {"notes": ["The shift to HSE06's gap, of 1.83 eV, is probably set by d or f levels. It would then be false for the other transitions, and this spectrum far from the real one.", "Every transition is moved up by 1.83 eV, which makes the least direct gap 3.41 eV, as in HSE06. That is also its band gap, to within 0.02 eV.", "The transition across r²SCAN's least direct gap, at Γ, is forbidden or nearly so: its Kane energy 2|p|²/m is under 0.01 eV. No transition at that point up to 3.0 eV higher has a mean Kane energy of 1 eV.", "The polarisations' onsets lie close together: their spread, from where one reaches 1 per μm to where all do, is 0.03 eV.", "Up to 10 eV, the mean ε₂, smoothed by 0.1 eV, has 5 peaks, of which the lowest in energy and the most prominent are 2.3 at 4.2 eV, 1.4 at 4.7 eV, 3.4 at 8.2 eV and 2.4 at 9.3 eV.", "The shift exceeds the gap that it corrects, so the strength of the absorption near the edge is uncertain.", "Spin–orbit coupling, which is left out, narrows the least direct gap by 0.14 eV, and may move the onsets by as much."], "on_the_method": {"known_error": "In our test on pyrite, in which so large a shift was set by d levels, this method put the edge of absorption over 1 eV too high."}}, "run_times": {"this_property": ["HSE06 single point with band energies (18 atoms, 50 k-points, bands at 2 k-points): 24 s on 32 vCPUs (Intel Xeon).", "r²SCAN single point with independent-particle optics, 2 runs (18 atoms, 4×4×4 k-mesh): 34 s (1 k-point for the optics, 42 empty bands) and 18 min (74 empty bands, k·p interpolation between the k-points) on 4 vCPUs (Intel Xeon).", "Together these used 87 vCPU-minutes."]}}